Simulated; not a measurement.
{"formula": "V5Cr4Mn", "space_group": "P4/mmm", "property": "electric field gradients and quadrupole couplings", "method": {"name": "r²SCAN", "program": "dft", "known_error": "In our tests on 74 crystals, none a known magnet or with a U, 83 quadrupole couplings lay typically 10% from the measured ones, but small ones can be far off, and in four salts with nearly degenerate d orbitals Fe's Mössbauer splittings were mostly 1.6 to 3 times too large."}, "notes": ["The gradients are for atoms at rest. Vzz is the tensor's principal value of largest size. A coupling is the size of eQVzz/h, for the isotope's tabulated quadrupole moment Q (Stone, IAEA, INDC(NDS)-0833, 2021). A site's number counts its element's sites in the structure's order.", "The gradients are those of the magnetic state, whose order, uneven filling of the orbitals or slight distortion can give a site a gradient or an asymmetry that the structure's symmetry forbids. Where it makes a site's atoms differ, the largest is given. An NQR line leaves out the hyperfine field of that order, which would split it.", "The remaining notes are on the crystal's structure and ground state.", "r²SCAN puts the magnetic metals Cr, Fe and Co too low in energy beside many of their compounds, so one that has been made can seem unstable, most of all where that element is among its competing phases.", "r²SCAN can give a metal moments that are too large, or that the real one lacks, and can choose the wrong order."], "caution": "Some of these results are doubtful; see the notes after them.", "structure": {"cell": {"a": 2.944, "c": 14.702}, "sites": [["V", "1a", 0, 0, 0], ["V", "2g", 0, 0, 0.1997], ["V", "2g", 0, 0, 0.3996], ["Cr", "2h", 0.5, 0.5, 0.1002], ["Cr", "2h", 0.5, 0.5, 0.301], ["Mn", "1d", 0.5, 0.5, 0.5]], "relaxed_in": "r²SCAN", "starting_structure": "a calculated one from the Alexandria database"}, "values": {"sites": {"V1": {"Vzz_1e21_V_per_m2": -0.07, "asymmetry": 0.0, "Vzz_axis": "along c", "isotope": "51V", "quadrupole_coupling_size_MHz": 0.092, "highest_NQR_line_MHz": 0.02}, "V2": {"Vzz_1e21_V_per_m2": -0.17, "asymmetry": 0.0, "Vzz_axis": "along c", "isotope": "51V", "quadrupole_coupling_size_MHz": 0.214, "highest_NQR_line_MHz": 0.046}, "V3": {"Vzz_1e21_V_per_m2": 0.12, "asymmetry": 0.0, "Vzz_axis": "along c", "isotope": "51V", "quadrupole_coupling_size_MHz": 0.145, "highest_NQR_line_MHz": 0.031}, "Cr1": {"Vzz_1e21_V_per_m2": 0.18, "asymmetry": 0.0, "isotope": "53Cr", "quadrupole_coupling_size_MHz": 0.66, "highest_NQR_line_MHz": 0.33}, "Cr2": {"Vzz_1e21_V_per_m2": 0.84, "asymmetry": 0.0, "isotope": "53Cr", "quadrupole_coupling_size_MHz": 3.05, "highest_NQR_line_MHz": 1.52}, "Mn": {"Vzz_1e21_V_per_m2": -1.75, "asymmetry": 0.0, "isotope": "55Mn", "quadrupole_coupling_size_MHz": 13.9, "highest_NQR_line_MHz": 4.18}}}, "ground_state": {"method": "r²SCAN", "program": "dft", "energy_above_hull_meV_per_atom": 21, "magnetic_order": "ferrimagnetic"}, "notes_on_the_results": {"notes": ["At V1, a coarser mesh of k-points changes the gradient by 53%.", "At V2, a coarser mesh of k-points changes the gradient by 8%.", "By Löwdin's projections, V1's d orbitals hold 3.93 electrons, and dxy + dx²−y² − (dxz + dyz)/2 − dz² is 0.00, with z along the axis of Vzz; V2's d orbitals hold 3.93 electrons, and dxy + dx²−y² − (dxz + dyz)/2 − dz² is +0.01, with z along the axis of Vzz; V3's d orbitals hold 3.94 electrons, and dxy + dx²−y² − (dxz + dyz)/2 − dz² is 0.00, with z along the axis of Vzz. These counts move charge from anions to cations, so they compare only between sites with like neighbours, and to about 0.03 electron. A positive imbalance makes Vzz more positive, but uneven p orbitals, which aren't counted, often outweigh it.", "At Cr1, Cr2 and Mn, a coarser mesh of k-points may change the gradient by up to a quarter, or by 0.04 × 10²¹ V/m² where it is small."]}, "run_times": {"this_property": ["r²SCAN single point with electric field gradients, 2 runs (10 atoms, spin-polarised): 61 s (1,350 k-points) and 94 s (3,136 k-points) on 16 vCPUs (AMD EPYC).", "r²SCAN single point (10 atoms, 676 k-points, spin-polarised): 2.6 min on 4 vCPUs (AMD EPYC).", "Together these used 52 vCPU-minutes."]}}